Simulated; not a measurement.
{"formula": "Cd2MnNbO6", "space_group": "C2/m", "property": "magnetic ground state among collinear orders", "method": {"name": "r²SCAN+U (U = 1.7 eV on Mn)", "program": "dft", "known_error": "On oxides and halides with a U in our tests, it told rightly whether a magnet has a net moment or is an antiferromagnet in 158 of 184, missed measured ordered moments by 0.3 μB on average, and gave an order to 10 of 11 that really have none. Its competing phases and elements may have used any of our builds. Put on one zero, their energies agreed within 0.13 meV per atom in nine of ten, but about one magnetic run in fifty ended in another state."}, "notes": ["The moments are spins alone, and a site's is that within a sphere whose radius is about 0.4 of its atom's shortest bond.", "A label such as O1 counts that element's sites, in the structure's order.", "In our tests on oxides, the gap in r²SCAN with a U missed measured ones by 0.5 eV on average, and was about as often too wide as too narrow."], "caution": "Some of these results are doubtful; see the notes after them.", "structure": {"cell": {"a": 9.594, "b": 5.469, "c": 5.287, "beta": 122.45}, "sites": [["Cd", "4i", 0.2494, 0, 0.776], ["Mn", "2a", 0, 0, 0], ["Nb", "2d", 0, 0.5, 0.5], ["O", "4i", 0.2706, 0, 0.3922], ["O", "8j", 0.0635, 0.2445, 0.8182]], "relaxed_in": "r²SCAN+U (U = 1.7 eV on Mn)", "starting_structure": "a calculated one from the Alexandria database"}, "values": {"magnetic_order": "antiferromagnetic", "kind_of_order_is_decided_in_this_method": true, "net_moment_μB_per_formula_unit": 0.0, "site_moments_μB": {"Mn": [3.34, -3.34], "O1": [0.04, -0.04]}, "list_of_orders": [{"order": "the ground state's order (spins opposed in all of the Mn–Mn pairs at 5.29 Å, all at 5.47 Å and half at 5.52 Å)", "energy_meV_per_magnetic_atom": -4.5}, {"order": "spins opposed in none of the Mn–Mn pairs at 5.29 Å, all at 5.47 Å and half at 5.52 Å", "energy_meV_per_magnetic_atom": -3.7}, {"order": "spins opposed in all of the Mn–Mn pairs at 5.29 Å, none at 5.47 Å and all at 5.52 Å", "energy_meV_per_magnetic_atom": -2.8}, {"order": "spins opposed in all of the Mn–Mn pairs at 5.29 Å, none at 5.47 Å and none at 5.52 Å", "energy_meV_per_magnetic_atom": -2.3}, {"order": "parallel spins", "energy_meV_per_magnetic_atom": 0}]}, "ground_state": {"method": "r²SCAN+U", "program": "dft", "energy_above_hull_meV_per_atom": 37}, "notes_on_the_results": {"notes": ["By their coarse meshes of k-points, the list's energies can be several meV off.", "Spins are opposed in all of the Mn–Mn pairs at 5.29 Å and in all at 5.47 Å. The spins form alternating (1 1 −1) layers, 3.8 Å apart.", "This is the lowest state found from six collinear starts. The list's distances and energies, per Mn, are from rougher runs with fewer k-points, on the structure relaxed from parallel spins. With the full k-points, and relaxed only where that promised a gain, this state lies 4.5 meV per Mn below parallel spins. Relaxing this order promised next to no gain, so its structure is the one to which the parallel start relaxed. In rougher runs, whose k-points may differ, another magnetic order lies only 1.7 meV per Mn above the one that is given, and has a gap in r²SCAN+U that is about 0.5 eV wider. The list leaves out further states, from −0.4 up.", "The electrons with a U may settle in several states, and this is the lowest that a search found in this cell."]}}